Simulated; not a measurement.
{"defect": "a vacancy of O", "place": "0.6 Å into the amorphous SiO₂ from interface 2, monoclinic ZrO₂(001) over amorphous SiO₂", "stack": "monoclinic ZrO₂(001) on amorphous SiO₂", "series": ["the O vacancy in a stack of monoclinic ZrO₂(001) on amorphous SiO₂, by its depth at interface 2, monoclinic ZrO₂(001) over amorphous SiO₂"], "model": "The clean cell has 267 atoms and is 11.6 × 11.7 Å in the plane. It repeats 13 Å of monoclinic ZrO₂ and 14 Å of amorphous SiO₂, with no vacuum. The periodic stack has 13 Å of monoclinic ZrO₂(001), at its own lattice, and 14 Å of amorphous SiO₂, with two abrupt interfaces and no hydrogen. The glass was melted and quenched between the crystal's faces, with springs to keep the crystal whole, on the learned potential NEP89, and then annealed on the learned potential PET-MAD, while a restraint kept the layers from polarising along the normal. This one was chosen from 8 that r²SCAN relaxed, by their energies, gaps, built-in fields and odd coordinations. It was made with Hf, of which Zr then replaced all. r²SCAN aged it by keeping whichever of 419 local disturbances lowered it, and relaxed its atoms and its period. It is one model of many possible local structures.", "method": "Plane-wave PAW DFT in our DFT code, with waves that fade out about a cutoff of 510 eV and end at 561, the one k-point (¼, ¼, ¼) and 0.01 eV of Gaussian smearing. The meta-GGA r²SCAN and the screened hybrid HSE06 each relaxed all the atoms, at a fixed lattice. The learned potential PET-MAD, which knows no charge, relaxed 42 starts near this site and proposed 8 forms. Rough neutral single points, and then the relaxed states' orbitals, suggested which charges could be stable with the Fermi level between about -0.6 and 6.8 eV on HSE06's scale below. No charge past ±4 was tried, nor past ±2 in a cell that differs from the clean one only by an O atom or an added H. r²SCAN relaxed the likeliest forms, and some that were built by rule, with the charge +2, +1, 0, −1 or −2. In each charge that it held, it also relaxed any new form among the lowest two that another learned potential found from those forms and 32 or more distortions. That search had two rounds, whose starts and forms are counted together, repeats included. The second had more and other distortions, and handed up to twice as many forms to r²SCAN. HSE06 relaxed the lowest of them and further starts, with the charge +2, +1, 0, −1 or −2. Each charge's lowest state was then solved again, in every functional, with a free spin and a search for lower electronic states. A charge counts only if it stays at the defect. Its periodic images are removed by this study's own solution of Komsa and Pasquarello's model, with a Gaussian charge and a fitted dipole between layers of calculated permittivity, lined up at the far atoms. As a check, HSE06 relaxed each state again in a cell of twice the area, without that search. A layer's band edges are calculated apart, in the same functional on a k-mesh, and lined up by the potential at its inner atoms. They are the bulk material's, and lack a thin layer's confinement, though a monolayer's are those of the lone sheet. A crystal's have r²SCAN's shift from spin–orbit coupling, which nothing else has, and a glass's lie in the tails of its bands. No energy has vibrations or temperature.", "known_errors": "Against 10 measured levels of dangling bonds at Si and SiC under SiO₂, HSE06 was 0.58 eV off on average (28% of the gap). That failed our check, as it did no better between like cases than predicting no change. On Si its +1/0 levels were on average 0.31 eV too low (28%), and its 0/−1 levels 0.13 eV too high (12%). On SiC those of a C adatom over a second-layer C, which may not be the measured centre, were 2.01 eV too high (62%). Against 46 measured levels of main-group defects in bulk crystals, placed in the middle of such stacks' channels, HSE06 gave a value for 43, and was 0.13 eV off on average (7% of the gap). That missed our marks, but beat predicting no change between like cases. Against 24 measured levels of transition metals placed likewise, HSE06 was 0.18 eV off on average (13% of the gap). That passed our check. Against 9 measured levels in insulators, which are less surely assigned, HSE06 gave a value for 7, and was 0.54 eV off on average (8% of the insulator's calculated gap), mostly too low. That missed our marks, but beat predicting no change between like cases. Against 36 measured valence offsets at insulators, HSE06 was 0.73 eV off on average (36% of their size), mostly too low. That missed our marks, but beat predicting no change between like cases. HSE06's isotropic hyperfine couplings were a median of 22% from 9 measured ones. That missed our marks, but beat predicting no change between like cases. A 4×4 k-mesh moved r²SCAN's formation energies of seven defects by up to 0.03 eV (about 1%) in a stack on Si that is 12 Å wide, and a Si vacancy's by 0.18 eV (about 5%) in one of 11 Å. The search for forms had one round unless the method says two, and it can miss a lower one, above all in a glass. After one round, a harder search put some charge over 0.1 eV lower in r²SCAN in 18 of 70 random defects, by 0.55 eV on average (19% of those formation energies) and up to 1.3. After two, a third round did so in 8 of 50 others, by 0.47 eV on average (23% of those formation energies) and up to 1.0. A state with fewer than two unpaired electrons had our DFT code's light search for lower electronic states, and its standard one lowered none of 180 such states. In 139 defects, VASP's r²SCAN levels on the same structures differed by 0.02 eV on average (0.8% of the first layer's HSE06 gap).", "notes": ["A cell of twice the area moves HSE06's energy of charge +2 by +0.16 eV, so the values aren't converged to better than that.", "The defect may have further levels in its own layer's wider gap, since a charge whose orbital lies in the bands of monoclinic ZrO₂ can't be kept on it here.", "At a level outside the gap of monoclinic ZrO₂, one of the two charges would in time give its carrier to those bands. It stays at the defect here, since this thin cell's gap is wider or its own atoms hold it."], "conventions": "Edges, levels and orbitals count from each functional's own valence edge of monoclinic ZrO₂, where that layer comes nearest to the defect. A formation energy has the Fermi level there, and exchanges atoms with O₂ molecules. Atoms keep their numbers in the clean stack. The near atoms' places count from the defect's centre, with z across the layers. Each is at its periodic image nearest that, so a bond may cross the cell's edge. An IAO charge is an atom's charge in our DFT code's intrinsic atomic orbitals. A distortion includes any shift of whole layers against each other, which so small a cell can exaggerate.", "the_site_in_the_clean_stack_in_HSE06": {"atoms": [{"atom": "O139", "bonds_angstrom": ["Si 1.594", "Zr 2.062"], "bond_angles_degrees": [134.6], "iao_charge": -0.89}], "distances_between_its_neighbours_angstrom": [3.38]}, "band_edges_eV": {"HSE06": {"monoclinic ZrO₂": {"valence": 0.0, "conduction": 5.21}, "amorphous SiO₂": {"valence": -0.62, "conduction": 6.85}}, "HISS": {"monoclinic ZrO₂": {"valence": 0.0, "conduction": 6.04}, "amorphous SiO₂": {"valence": -0.69, "conduction": 7.85}}, "TASK": {"monoclinic ZrO₂": {"valence": 0.0, "conduction": 4.91}, "amorphous SiO₂": {"valence": -0.54, "conduction": 7.96}}, "r²SCAN": {"monoclinic ZrO₂": {"valence": 0.0, "conduction": 4.15}, "amorphous SiO₂": {"valence": -0.47, "conduction": 5.9}}, "G₀W₀ from HSE06, in the bulk crystal, on HSE06's scale, with no like correction to the defect's levels": {"known_error": "G₀W₀'s edges aren't shown to be better than the hybrids'. It has no vertex terms or vibrations, its gap of Si is 1.41 eV, or 26% over the 1.12 measured at room temperature, and a start from r²SCAN made seven crystals' gaps 6 to 15% narrower.", "monoclinic ZrO₂": {"valence": -0.73, "conduction": 5.27}}}, "lowest held charges as the Fermi level rises through the gap of monoclinic ZrO₂": {"HSE06": ["+2", "0", "−1"], "HISS": ["+2", "0", "−1"], "TASK": ["+2", "0", "−1"], "r²SCAN": ["+2", "0", "−1"]}, "charge_transition_levels": [{"charges": "+2/+1", "eV": {"HSE06": 4.21, "HISS": 4.79, "TASK": 4.03, "r²SCAN": 3.45}, "against monoclinic ZrO₂": {"in the gap": ["HSE06", "HISS", "TASK", "r²SCAN"]}, "in_HSE06": {"both_charges_can_be_the_lowest": false, "note": "The two charges differ in their bonds, so the distortion and any relaxation energy include that rebonding, which may have a barrier.", "from the edges of monoclinic ZrO₂, eV": {"over_valence": 4.21, "under_conduction": 1.0}, "from the edges of amorphous SiO₂, eV": {"over_valence": 4.83, "under_conduction": 2.64}, "at the fixed atoms of charge +1": {"vertical_level_eV": 0.63, "relaxation_energy_eV": 3.58}, "eV in a cell of twice the area": 4.04}}, {"charges": "+2/0", "eV": {"HSE06": 3.72, "HISS": 4.35, "TASK": 3.42, "r²SCAN": 3.0}, "against monoclinic ZrO₂": {"in the gap": ["HSE06", "HISS", "TASK", "r²SCAN"]}, "in_HSE06": {"both_charges_can_be_the_lowest": true, "mass_weighted_distortion_angstrom_root_u": 13.9, "note": "The two charges differ in their bonds, so the distortion and any relaxation energy include that rebonding, which may have a barrier.", "from the edges of monoclinic ZrO₂, eV": {"over_valence": 3.72, "under_conduction": 1.49}, "from the edges of amorphous SiO₂, eV": {"over_valence": 4.34, "under_conduction": 3.13}, "eV in a cell of twice the area": 3.63}}, {"charges": "+1/0", "eV": {"HSE06": 3.22, "HISS": 3.9, "TASK": 2.81, "r²SCAN": 2.55}, "against monoclinic ZrO₂": {"in the gap": ["HSE06", "HISS", "TASK", "r²SCAN"]}, "in_HSE06": {"both_charges_can_be_the_lowest": false, "mass_weighted_distortion_angstrom_root_u": 5.4, "note": "The two charges differ in their bonds, so the distortion and any relaxation energy include that rebonding, which may have a barrier.", "from the edges of monoclinic ZrO₂, eV": {"over_valence": 3.22, "under_conduction": 1.99}, "from the edges of amorphous SiO₂, eV": {"over_valence": 3.84, "under_conduction": 3.63}, "at the fixed atoms of charge +1": {"vertical_level_eV": 5.0, "relaxation_energy_eV": 1.78}, "at the fixed atoms of charge 0": {"vertical_level_eV": 1.44, "relaxation_energy_eV": 1.78}, "eV in a cell of twice the area": 3.23}}, {"charges": "0/−1", "eV": {"HSE06": 4.94, "HISS": 5.68, "TASK": 4.42, "r²SCAN": 4.15}, "against monoclinic ZrO₂": {"in the gap": ["HSE06", "HISS", "TASK", "r²SCAN"]}, "in_HSE06": {"both_charges_can_be_the_lowest": true, "mass_weighted_distortion_angstrom_root_u": 3.3, "from the edges of monoclinic ZrO₂, eV": {"over_valence": 4.94, "under_conduction": 0.26}, "from the edges of amorphous SiO₂, eV": {"over_valence": 5.57, "under_conduction": 1.9}, "at the fixed atoms of charge −1": {"vertical_level_eV": 3.9, "relaxation_energy_eV": 1.05}, "eV in a cell of twice the area": 4.93}}, {"charges": "−1/−2", "eV": {"HSE06": 5.54, "HISS": 6.37, "TASK": 5.1}, "against monoclinic ZrO₂": {"over the conduction edge": ["HSE06", "HISS", "TASK"]}, "in_HSE06": {"both_charges_can_be_the_lowest": true, "mass_weighted_distortion_angstrom_root_u": 2.2, "from the edges of monoclinic ZrO₂, eV": {"over_valence": 5.54, "under_conduction": -0.34}, "from the edges of amorphous SiO₂, eV": {"over_valence": 6.17, "under_conduction": 1.3}, "at the fixed atoms of charge −2": {"vertical_level_eV": 4.71, "relaxation_energy_eV": 0.84}, "eV in a cell of twice the area": 5.5}}], "U = E(q+1) + E(q−1) − 2E(q), in eV, by q": {"+1": {"HSE06": -0.99, "HISS": -0.89, "TASK": -1.22, "r²SCAN": -0.9}, "0": {"HSE06": 1.72, "HISS": 1.78, "TASK": 1.61, "r²SCAN": 1.6}, "−1": {"HSE06": 0.6, "HISS": 0.69, "TASK": 0.68}}, "charge_states": [{"charge": "+2", "formation_energy_eV": {"HSE06": -1.93, "HISS": -2.78, "r²SCAN": -0.3}, "in_HSE06": {"net_spin_moment_mu_B": 0, "atoms": [{"atom": "Si172", "bonds_angstrom": {"O230": 1.579, "O229": 1.59, "O193": 1.636, "O137": 1.697}, "bond_angles_degrees": [102.5, 102.8, 106.5, 110.3, 115.0, 120.0], "iao_charge": 1.78, "iao_charge_in_the_clean_stack": 1.74}, {"atom": "Zr1", "bonds_angstrom": {"O115": 2.006, "O217": 2.081, "O127": 2.082, "O252": 2.105, "O258": 2.187, "O103": 2.188}, "iao_charge": 1.65, "iao_charge_in_the_clean_stack": 1.68}, {"atom": "Zr4", "bonds_angstrom": {"O131": 1.942, "O203": 1.982, "O126": 2.031, "O209": 2.126, "O120": 2.177, "O101": 2.463}, "iao_charge": 1.62, "iao_charge_in_the_clean_stack": 1.65}, {"atom": "O137", "bonds_angstrom": {"Si172": 1.697, "Si180": 1.698, "Zr10": 2.497}, "bond_angles_degrees": [88.9, 118.7, 152.3], "iao_charge": -0.89, "iao_charge_in_the_clean_stack": -0.89}], "distances_across_the_defect_angstrom": {"Si172–Zr1": 3.85}, "new_bonds_angstrom": {"O137–Si172": 1.7}, "broken_bonds_angstrom": {"Zr4–O137": 3.99}, "largest_move_of_a_host_atom_angstrom": {"within 5 Å": 1.35, "beyond": 0.82}, "included_correction_for_periodic_images_eV": 0.17, "near_atoms_angstrom": {"O137": [1.36, -0.77, 0.16], "Si172": [0.05, -1.68, -0.42], "O230": [-1.22, -0.96, -1.01], "Zr1": [-0.17, 1.47, 1.78], "O258": [-2.01, 1.06, 0.67], "Si180": [2.46, 0.52, 0.05], "O217": [1.75, 1.64, 1.0], "O127": [0.44, -0.37, 2.54], "O193": [-0.45, -2.47, 0.93], "O200": [0.63, 2.03, -1.89], "O229": [0.73, -2.61, -1.52], "O252": [-0.22, 3.13, 0.48], "O144": [2.78, 0.82, -1.49], "Si169": [-0.33, 3.09, -1.15], "Si173": [-2.8, 1.72, -0.71], "Zr10": [1.39, -2.2, 2.21], "O148": [-2.98, 0.58, -1.85], "O103": [-1.55, 0.97, 3.39], "O209": [3.86, 0.6, 0.87], "O115": [-0.02, 3.0, 3.06], "O203": [4.17, -1.79, 0.21], "O101": [3.06, -1.45, 3.23], "O131": [-4.74, -0.59, 1.2], "Zr4": [5.0, -0.94, 1.8], "O120": [4.67, 0.68, 3.22], "O126": [5.21, -2.81, 2.54]}}, "change of HSE06's formation energy in a cell of twice the area, eV": 0.16, "higher_forms_without_the_electronic_search": {"r²SCAN": [{"eV_higher": 0.47, "net_spin_moment_mu_B": 0, "new_bonds_angstrom": {"O137–Si181": 1.66, "Si172–O238": 1.64}, "broken_bonds_angstrom": {"Zr3–O243": 2.88, "Zr4–O137": 3.03, "Si181–O238": 3.02}}]}}, {"charge": "+1", "formation_energy_eV": {"HSE06": 2.28, "HISS": 2.02, "r²SCAN": 3.14}, "in_HSE06": {"net_spin_moment_mu_B": 1, "atoms": [{"atom": "Si172", "bonds_angstrom": {"O229": 1.61, "O230": 1.625, "O193": 1.634}, "bond_angles_degrees": [99.6, 109.8, 112.5], "iao_charge": 1.33, "iao_charge_in_the_clean_stack": 1.74}, {"atom": "Zr1", "bonds_angstrom": {"O115": 2.032, "O127": 2.036, "O217": 2.091, "O252": 2.099, "O258": 2.193, "O103": 2.228}, "iao_charge": 1.64, "iao_charge_in_the_clean_stack": 1.68}, {"atom": "Zr4", "bonds_angstrom": {"O131": 1.929, "O203": 1.945, "O126": 2.043, "O209": 2.151, "O120": 2.268, "O101": 2.65}, "iao_charge": 1.65, "iao_charge_in_the_clean_stack": 1.65}, {"atom": "O137", "bonds_angstrom": {"Si180": 1.61, "Zr10": 2.062}, "bond_angles_degrees": [147.2], "iao_charge": -0.89, "iao_charge_in_the_clean_stack": -0.89}], "distances_across_the_defect_angstrom": {"Si172–Zr1": 3.73}, "broken_bonds_angstrom": {"Zr4–O137": 3.05}, "largest_move_of_a_host_atom_angstrom": {"within 5 Å": 0.4, "beyond": 0.18}, "hirshfeld_spins": {"Si172": 0.56}, "hyperfine_couplings_MHz": [{"atom": "Si172", "isotope": "Si-29", "isotropic": -946.4, "principal_values": [-1057.9, -890.9, -890.3]}, {"atom": "O229", "isotope": "O-17", "isotropic": -61.7, "principal_values": [-80.6, -52.6, -51.9]}, {"atom": "O230", "isotope": "O-17", "isotropic": -38.9, "principal_values": [-63.9, -26.9, -26.0]}, {"atom": "O193", "isotope": "O-17", "isotropic": -36.3, "principal_values": [-55.2, -27.2, -26.6]}], "localised_orbitals": [{"eV": 1.51, "spin": "up", "filling": 1.0, "share_on_the_near_atoms": 0.94, "largest_shares": {"Si172": 0.53, "O230": 0.09}}, {"eV": 4.55, "spin": "down", "filling": 0.0, "share_on_the_near_atoms": 0.9, "largest_shares": {"Si172": 0.45, "Zr1": 0.08}}], "included_correction_for_periodic_images_eV": 0.05, "near_atoms_angstrom": {"Si172": [-0.48, -1.65, -0.21], "Zr1": [-0.09, 1.47, 1.78], "O258": [-1.96, 1.04, 0.72], "O137": [2.17, -0.96, 0.64], "O127": [0.41, -0.34, 2.55], "O217": [1.87, 1.6, 1.05], "O229": [0.53, -2.33, -1.26], "Si180": [2.7, 0.48, 0.17], "O230": [-2.04, -1.82, -0.66], "O193": [-0.5, -2.52, 1.18], "O200": [0.69, 2.06, -1.9], "O252": [-0.18, 3.12, 0.48], "O144": [2.77, 0.73, -1.42], "Si173": [-2.74, 1.65, -0.67], "Si169": [-0.29, 3.09, -1.15], "O148": [-2.89, 0.4, -1.7], "Zr10": [1.47, -2.12, 2.19], "O103": [-1.52, 1.01, 3.42], "O115": [-0.02, 3.05, 3.06], "O209": [4.16, 0.84, 0.81], "O101": [3.07, -1.41, 3.37], "O131": [-4.63, -0.64, 1.33], "O203": [4.66, -1.57, -0.12], "Zr4": [5.05, -0.92, 1.67], "O120": [4.69, 0.69, 3.23], "O126": [5.07, -2.81, 2.45]}}, "change of HSE06's formation energy in a cell of twice the area, eV": -0.01, "higher_forms_without_the_electronic_search": {"HSE06": [{"eV_higher": 0.17, "net_spin_moment_mu_B": 1, "new_bonds_angstrom": {"O137–Si172": 1.69}, "broken_bonds_angstrom": {"Zr4–O137": 4.0}}], "r²SCAN": [{"eV_higher": 0.2, "net_spin_moment_mu_B": 1, "new_bonds_angstrom": {"O137–Si172": 1.69}, "broken_bonds_angstrom": {"Zr4–O137": 4.01}}, {"eV_higher": 0.25, "net_spin_moment_mu_B": 1, "broken_bonds_angstrom": {"Zr4–O137": 3.08}}, {"eV_higher": 0.5, "net_spin_moment_mu_B": 1, "new_bonds_angstrom": {"Zr4–O99": 2.39, "Si180–O203": 1.69}, "broken_bonds_angstrom": {"Zr4–O137": 3.54, "Si180–O217": 2.79}}]}}, {"charge": "0", "formation_energy_eV": {"HSE06": 5.5, "HISS": 5.92, "r²SCAN": 5.69}, "in_HSE06": {"net_spin_moment_mu_B": 0, "atoms": [{"atom": "Si172", "bonds_angstrom": {"O229": 1.666, "O230": 1.687, "O193": 1.711, "Zr1": 3.127}, "bond_angles_degrees": [92.5, 98.5, 100.0, 104.7, 116.3, 133.9], "iao_charge": 0.96, "iao_charge_in_the_clean_stack": 1.74}, {"atom": "Zr1", "bonds_angstrom": {"O127": 2.039, "O217": 2.116, "O252": 2.131, "O115": 2.191, "O258": 2.192, "O103": 2.241, "Si172": 3.127}, "iao_charge": 1.57, "iao_charge_in_the_clean_stack": 1.68}], "distances_across_the_defect_angstrom": {"Si172–Zr1": 3.13}, "largest_move_of_a_host_atom_angstrom": {"within 5 Å": 0.27, "beyond": 0.12}, "localised_orbitals": [{"eV": 2.12, "spin": "both", "filling": 1.0, "share_on_the_near_atoms": 0.93, "largest_shares": {"Si172": 0.48, "Zr1": 0.1}}], "included_correction_for_periodic_images_eV": 0.0, "near_atoms_angstrom": {"Si172": [-0.42, -1.29, -0.05], "Zr1": [-0.15, 1.33, 1.64], "O229": [0.59, -2.09, -1.1], "O258": [-2.13, 1.14, 0.73], "O230": [-1.98, -1.68, -0.57], "O217": [1.87, 1.59, 1.08], "O127": [0.51, -0.32, 2.65], "O193": [-0.48, -2.42, 1.23], "Si180": [2.74, 0.52, 0.2], "O137": [2.5, -0.95, 0.85], "O200": [0.69, 2.15, -1.97], "O144": [2.69, 0.7, -1.41], "O252": [-0.18, 3.09, 0.45], "Si169": [-0.3, 3.12, -1.17], "Si173": [-2.81, 1.71, -0.71], "Zr10": [1.45, -2.13, 2.23], "O148": [-2.94, 0.45, -1.73], "O103": [-1.54, 0.97, 3.37], "O115": [-0.04, 3.02, 3.03]}}, "change of HSE06's formation energy in a cell of twice the area, eV": 0.0, "higher_forms_without_the_electronic_search": {"r²SCAN": [{"eV_higher": 0.21, "net_spin_moment_mu_B": 0, "new_bonds_angstrom": {"Zr2–O230": 2.07, "Si172–Si182": 2.34}, "broken_bonds_angstrom": {"Zr4–O137": 3.3, "Si182–O230": 3.16}}, {"eV_higher": 0.56, "net_spin_moment_mu_B": 0, "broken_bonds_angstrom": {"Zr4–O137": 3.15}}]}}, {"charge": "−1", "formation_energy_eV": {"HSE06": 10.44, "HISS": 11.6, "r²SCAN": 9.84}, "in_HSE06": {"net_spin_moment_mu_B": 1, "atoms": [{"atom": "Si172", "bonds_angstrom": {"O230": 1.683, "O229": 1.684, "O193": 1.709, "Zr1": 2.938}, "bond_angles_degrees": [95.4, 97.8, 102.7, 103.3, 116.8, 132.3], "iao_charge": 0.97, "iao_charge_in_the_clean_stack": 1.74}, {"atom": "Zr1", "bonds_angstrom": {"O127": 2.085, "O217": 2.203, "O258": 2.205, "O252": 2.21, "O103": 2.267, "O115": 2.343, "Si172": 2.938}, "iao_charge": 1.3, "iao_charge_in_the_clean_stack": 1.68}], "distances_across_the_defect_angstrom": {"Si172–Zr1": 2.94}, "new_bonds_angstrom": {"Zr1–Si172": 2.94}, "largest_move_of_a_host_atom_angstrom": {"within 5 Å": 0.35, "beyond": 0.13}, "hirshfeld_spins": {"Zr1": 0.45, "Zr7": 0.22}, "hyperfine_couplings_MHz": [{"atom": "Zr1", "isotope": "Zr-91", "isotropic": 54.5, "principal_values": [24.8, 56.4, 82.2]}, {"atom": "Si172", "isotope": "Si-29", "isotropic": 70.4, "principal_values": [63.9, 71.1, 76.3]}, {"atom": "Zr7", "isotope": "Zr-91", "isotropic": 14.4, "principal_values": [-2.1, 17.9, 27.6]}, {"atom": "O258", "isotope": "O-17", "isotropic": -4.6, "principal_values": [-13.0, -1.2, 0.4]}], "localised_orbitals": [{"eV": 2.19, "spin": "up", "filling": 1.0, "share_on_the_near_atoms": 0.92, "largest_shares": {"Si172": 0.45, "Zr1": 0.13}}, {"eV": 2.3, "spin": "down", "filling": 1.0, "share_on_the_near_atoms": 0.93, "largest_shares": {"Si172": 0.47, "Zr1": 0.13}}, {"eV": 4.38, "spin": "up", "filling": 1.0, "share_on_the_near_atoms": 0.66, "largest_shares": {"Zr1": 0.38, "Zr7": 0.17, "O258": 0.07, "Si172": 0.06}}], "included_correction_for_periodic_images_eV": 0.05, "near_atoms_angstrom": {"Si172": [-0.48, -1.25, 0.03], "Zr1": [-0.22, 1.23, 1.59], "O229": [0.56, -2.03, -1.04], "O258": [-2.21, 1.28, 0.64], "O230": [-2.01, -1.61, -0.58], "O217": [1.89, 1.59, 1.08], "O127": [0.56, -0.34, 2.71], "O193": [-0.51, -2.45, 1.25], "Si180": [2.74, 0.51, 0.2], "O137": [2.51, -0.96, 0.85], "O200": [0.69, 2.18, -1.96], "O144": [2.69, 0.7, -1.41], "O252": [-0.2, 3.13, 0.46], "Si169": [-0.31, 3.16, -1.16], "Zr10": [1.46, -2.12, 2.25], "Si173": [-2.85, 1.81, -0.79], "O148": [-2.97, 0.52, -1.79], "O103": [-1.54, 0.97, 3.41], "O115": [-0.04, 3.04, 3.07]}}, "change of HSE06's formation energy in a cell of twice the area, eV": -0.02, "higher_forms_without_the_electronic_search": {"r²SCAN": [{"eV_higher": 0.84, "net_spin_moment_mu_B": 1, "broken_bonds_angstrom": {"Zr4–O137": 3.29}}]}}, {"charge": "−2", "formation_energy_eV": {"HSE06": 15.98, "HISS": 17.97}, "in_HSE06": {"net_spin_moment_mu_B": 0, "atoms": [{"atom": "Si172", "bonds_angstrom": {"O230": 1.693, "O229": 1.722, "O193": 1.724, "Zr1": 2.788}, "bond_angles_degrees": [94.1, 97.4, 99.6, 107.4, 120.6, 130.2], "iao_charge": 0.92, "iao_charge_in_the_clean_stack": 1.74}, {"atom": "Zr1", "bonds_angstrom": {"O127": 2.098, "O258": 2.195, "O252": 2.264, "O103": 2.275, "O217": 2.283, "O115": 2.445, "Si172": 2.788}, "iao_charge": 1.12, "iao_charge_in_the_clean_stack": 1.68}], "distances_across_the_defect_angstrom": {"Si172–Zr1": 2.79}, "new_bonds_angstrom": {"Zr1–Si172": 2.79}, "largest_move_of_a_host_atom_angstrom": {"within 5 Å": 0.48, "beyond": 0.16}, "localised_orbitals": [{"eV": 2.46, "spin": "both", "filling": 1.0, "share_on_the_near_atoms": 0.92, "largest_shares": {"Si172": 0.45, "Zr1": 0.14, "O193": 0.07}}, {"eV": 5.14, "spin": "both", "filling": 1.0, "share_on_the_near_atoms": 0.61, "largest_shares": {"Zr1": 0.31, "Zr7": 0.21, "Si172": 0.09, "O258": 0.06}}], "included_correction_for_periodic_images_eV": 0.16, "near_atoms_angstrom": {"Si172": [-0.55, -1.21, 0.15], "Zr1": [-0.27, 1.18, 1.56], "O229": [0.52, -1.98, -0.95], "O230": [-2.03, -1.61, -0.57], "O258": [-2.23, 1.35, 0.6], "O217": [1.92, 1.6, 1.09], "Si180": [2.75, 0.51, 0.22], "O127": [0.6, -0.34, 2.73], "O137": [2.54, -0.96, 0.86], "O193": [-0.5, -2.5, 1.29], "O200": [0.7, 2.22, -1.97], "O144": [2.69, 0.7, -1.4], "O252": [-0.21, 3.15, 0.46], "Si169": [-0.31, 3.18, -1.15], "Zr10": [1.47, -2.11, 2.25], "Si173": [-2.86, 1.85, -0.82], "O148": [-2.96, 0.54, -1.81], "O103": [-1.55, 0.99, 3.43], "O115": [-0.03, 3.07, 3.09]}}, "change of HSE06's formation energy in a cell of twice the area, eV": -0.06}], "to_add_to_HSE06's_formation_energies_eV": {"with O from amorphous SiO₂ that is in equilibrium with the element Si": -4.29}, "charges_tried_and_not_held": {"r²SCAN": {"−2": "an electron lay in the stack's own empty states, wholly or in part"}}, "agreement_of_the_functionals": {"formation_energies_of_one_sign": "5 of 5"}, "run_times": ["r²SCAN relaxation in our DFT code, 21 runs (266 to 267 atoms): 86 to 2,125 s each on 16 vCPUs (AMD EPYC, AMD EPYC 9755, Intel Xeon, Intel Xeon 6975P-C).", "search of the defect's forms with the learned potential PET-MAD, 2 runs (266 atoms): 297 to 395 s each on 16 vCPUs (Intel Xeon).", "r²SCAN single point with a search for lower states in our DFT code, 6 runs (266 to 267 atoms): 264 to 1,425 s each on 16 vCPUs (AMD EPYC, Intel Xeon).", "r²SCAN rough single points on the proposed forms in our DFT code (266 atoms): 149 s on 16 vCPUs (Intel Xeon).", "relaxations with a learned potential, and not DFT, 9 runs (266 atoms): 8 to 17 s each on one shared H100.", "HSE06 relaxation in our DFT code, 4 runs (266 to 267 atoms): 467 to 1,617 s each on 16 vCPUs (AMD EPYC, Intel Xeon).", "HSE06 single point with a search for lower states in our DFT code, 12 runs (266 to 267 atoms): 770 to 2,801 s each on 32 vCPUs (AMD EPYC, Intel Xeon).", "HSE06 relaxation in our DFT code, 3 runs (266 atoms): 553 to 891 s each on 32 vCPUs (AMD EPYC).", "HISS single point with a search for lower states in our DFT code, 5 runs (266 atoms): 772 to 2,663 s each on 32 vCPUs (AMD EPYC).", "HISS single point with a search for lower states in our DFT code (267 atoms): 72 s on one H100.", "TASK single point with a search for lower states in our DFT code, 6 runs (266 to 267 atoms): 221 to 835 s each on 16 vCPUs (AMD EPYC, Intel Xeon, Intel Xeon Platinum 8375C).", "HSE06 relaxation in our DFT code (534 atoms): 2,003 s on 60 vCPUs (Intel Xeon).", "HSE06 relaxation in our DFT code, 5 runs (533 atoms): 50 to 112 s each on one H100."]}